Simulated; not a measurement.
{"formula": "Na2MnInS4", "space_group": "P2/m", "property": "magnetic ground state among collinear orders", "method": {"name": "r²SCAN", "program": "dft", "known_error": "On metals of V to Ni other than oxides and halides in our tests, it told rightly whether a magnet has a net moment or is an antiferromagnet in 82 of 96, made strong magnets' net moments 14% too large on average, and gave moments to 13 of 22 that have no magnetic order. Its competing phases and elements may have used any of our builds. Put on one zero, their energies agreed within 0.13 meV per atom in nine of ten, but about one magnetic run in fifty ended in another state."}, "notes": ["The moments are spins alone, and a site's is that within a sphere whose radius is about 0.4 of its atom's shortest bond.", "A label such as S1 counts that element's sites, in the structure's order.", "The polarisation is averaged over about 0.1 eV.", "Without a U, r²SCAN can turn an insulating sulfide or selenide with moments into a metal, as r²SCAN did GaV₄S₈ in our tests, though most such metals had no gap in HSE06 either.", "r²SCAN can give a metal moments that are too large, or that the real one lacks, and can choose the wrong order."], "caution": "Some of these results are doubtful; see the notes after them.", "structure": {"cell": {"a": 6.406, "b": 3.754, "c": 6.915, "beta": 107.6}, "sites": [["Na", "1a", 0, 0, 0], ["Na", "1e", 0.5, 0.5, 0], ["Mn", "1f", 0, 0.5, 0.5], ["In", "1g", 0.5, 0, 0.5], ["S", "2m", 0.2293, 0, 0.7125], ["S", "2n", 0.2442, 0.5, 0.2872]], "relaxed_in": "r²SCAN", "starting_structure": "a calculated one from the Alexandria database"}, "values": {"magnetic_order": "ferromagnetic", "kind_of_order_is_decided_in_this_method": true, "net_moment_μB_per_formula_unit": 4.0, "magnetisation_T": 0.29, "site_moments_μB": {"Mn": 3.87, "S1": -0.05, "S2": -0.04}, "spin_polarisation_at_fermi_level_percent": 100, "whole_band_gap_of_the_insulating_spin_eV": 1.74, "list_of_orders": [{"order": "parallel spins", "energy_meV_per_magnetic_atom": 0}, {"order": "spins opposed in none of the Mn–Mn pairs at 3.76 Å, none at 6.40 Å and all at 6.91 Å", "energy_meV_per_magnetic_atom": 6.3}, {"order": "spins opposed in none of the Mn–Mn pairs at 3.76 Å, half at 6.40 Å and none at 6.91 Å", "energy_meV_per_magnetic_atom": 20}, {"order": "spins opposed in all of the Mn–Mn pairs at 3.76 Å, all at 6.40 Å and all at 6.91 Å", "energy_meV_per_magnetic_atom": 27}]}, "ground_state": {"method": "r²SCAN", "program": "dft", "energy_above_hull_meV_per_atom": 37}, "notes_on_the_results": {"notes": ["By their coarse meshes of k-points, the list's energies can be several meV off.", "This is the lowest state found from nine collinear starts. The list's distances and energies, per Mn, are from rougher runs with fewer k-points, on the structure relaxed from parallel spins. With the two compared states relaxed and with the full k-points, the best other state lies 5.9 meV per Mn higher. The list leaves out further states, from +33 up.", "It is a half-metal, with its gap in the minority spin."]}}